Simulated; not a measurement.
{"formula": "ThPuBr5", "space_group": "P2_1/m", "property": "band gap", "method": {"name": "HSE06, without phonons or spin–orbit coupling", "program": "dft", "known_error": "In our tests HSE06 left no gap in two magnets that are measured to have one of about 1 eV or more."}, "notes": ["The calculation keeps the crystal's symmetry, so it could miss a gap that needs orbitals or charges to order, or atoms to pair.", "The remaining notes are on the crystal's structure and ground state.", "A partly filled 5f shell has several states in r²SCAN, and a calculation can end in one that is up to 0.1 eV per atom above the lowest, with another gap and another ranking of the magnetic orders. In our tests, r²SCAN's volumes for metals with moments on plutonium ran from 6% too small to 10% too large.", "The ground state's moments on plutonium are the spins alone, without the orbital moments that spin–orbit coupling brings. The real moments on plutonium, and their order, may be quite different, and in many such metals they vanish.", "DFT can miss strong correlation in the 5f bands of plutonium, so the real states at the Fermi level may be quite different.", "Without a U, r²SCAN+rVV10 can turn an insulating oxide or halide with moments into a metal.", "r²SCAN+rVV10 can give a metal moments that are too large, or that the real one lacks, and can choose the wrong order."], "caution": "The crystal's structure or ground state is in some doubt; see the notes after the results.", "values": {"band_gap_eV": 0.0}, "structure": {"cell": {"a": 7.802, "b": 3.928, "c": 13.701, "beta": 88.57}, "sites": [["Th", "2e", 0.057, 0.25, 0.1683], ["Pu", "2e", 0.5719, 0.25, 0.6525], ["Br", "2e", 0.1637, 0.25, 0.9405], ["Br", "2e", 0.2998, 0.25, 0.4952], ["Br", "2e", 0.6812, 0.25, 0.2629], ["Br", "2e", 0.6533, 0.25, 0.8695], ["Br", "2e", 0.9537, 0.25, 0.6676]], "relaxed_in": "r²SCAN+rVV10", "starting_structure": "a calculated one from the Alexandria database"}, "ground_state": {"method": "r²SCAN+rVV10", "program": "dft", "energy_above_hull_meV_per_atom": 39, "band_gap_eV": 0.0, "band_gap_with_spin_orbit_eV": 0.0, "magnetic_order": "antiferromagnetic"}, "notes_on_the_results": {"notes": ["The bands touch, cross or nearly do, so any gap is under 0.05 eV.", "The band edges aren't followed once the gap has closed, so how far the bands overlap or have crossed is unknown.", "The remaining notes are on the crystal's structure and ground state.", "The crystal's relaxation moved far from the starting structure.", "The crystal's strongest bonds, judged by their lengths, formed layers before its relaxation, and now form a three-dimensional network."]}, "run_times": {"this_property": ["HSE06 single point with band energies, 5 runs (28 atoms, 15 k-points, spin-polarised): from 43 min (bands at 1 k-point) to 65 min (bands at 12 k-points) on 32 vCPUs (Intel Xeon), summing to 4.7 h.", "PBEsol+U single point, 2 runs (28 atoms, 6 k-points, spin-polarised): 74 s to 1.7 min each on 4 vCPUs (Intel Xeon).", "PBEsol+U search for the lowest filling of the orbitals (28 atoms, 6 k-points, spin-polarised, light settings): 1.7 min on 4 vCPUs (Intel Xeon).", "Together these used 151 vCPU-hours."]}}